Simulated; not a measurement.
{"formula": "C18H15NO6", "space_group": "P-1", "property": "spin–orbit splittings at the band edges", "method": {"name": "r²SCAN with spin–orbit coupling", "program": "dft", "known_error": "In our tests on 11 semiconductors with no atom heavier than tellurium, r²SCAN's split-off energies were typically 5% under the measured ones (in Carrier and Wei, arXiv:cond-mat/0403409), while its gaps are usually too narrow, and its spin splittings have had only one test against measurement (Sakano et al., arXiv:1205.3005)."}, "notes": ["The bands, and so the gap, were made self-consistent with spin–orbit coupling, with no atom moved.", "The crystal has an inversion, which with time reversal keeps every level twofold, so no band's spins are split.", "Coordinates of k are in the reciprocal axes of the conventional cell.", "The remaining notes are on the crystal's structure and ground state.", "In a crystal of molecules, the gap in r²SCAN+rVV10 was typically 35 to 45% narrower than by G₀W₀ in our tests."], "structure": {"cell": {"a": 8.084, "b": 8.419, "c": 12.417, "alpha": 90.38, "beta": 77, "gamma": 62.9}, "sites": [["C", "2i", 0.022, 0.2775, 0.4601], ["C", "2i", 0.0655, 0.3427, 0.3607], ["C", "2i", 0.0914, 0.9287, 0.2377], ["C", "2i", 0.1065, 0.3112, 0.9056], ["C", "2i", 0.1161, 0.1459, 0.633], ["C", "2i", 0.1342, 0.7303, 0.9673], ["C", "2i", 0.1494, 0.2227, 0.528], ["C", "2i", 0.2364, 0.3521, 0.3278], ["C", "2i", 0.3009, 0.8654, 0.2003], ["C", "2i", 0.3196, 0.2342, 0.497], ["C", "2i", 0.3158, 0.2453, 0.8679], ["C", "2i", 0.3601, 0.2976, 0.3974], ["C", "2i", 0.3995, 0.9293, 0.0989], ["C", "2i", 0.416, 0.3085, 0.7684], ["C", "2i", 0.4261, 0.8908, 0.2715], ["C", "2i", 0.4419, 0.2692, 0.9417], ["C", "2i", 0.4602, 0.666, 0.1592], ["C", "2i", 0.4761, 0.0452, 0.8296], ["H", "2i", 0.0093, 0.0749, 0.2593], ["H", "2i", 0.0332, 0.6134, 0.6922], ["H", "2i", 0.0358, 0.8899, 0.1756], ["H", "2i", 0.1099, 0.7322, 0.5159], ["H", "2i", 0.1458, 0.8465, 0.9367], ["H", "2i", 0.1735, 0.6299, 0.8975], ["H", "2i", 0.2259, 0.6717, 0.0236], ["H", "2i", 0.2717, 0.4017, 0.2504], ["H", "2i", 0.322, 0.0243, 0.047], ["H", "2i", 0.3417, 0.4043, 0.7156], ["H", "2i", 0.3717, 0.9553, 0.357], ["H", "2i", 0.3824, 0.3339, 0.0275], ["H", "2i", 0.419, 0.1917, 0.5491], ["H", "2i", 0.4351, 0.55, 0.1544], ["H", "2i", 0.4453, 0.9325, 0.8264], ["O", "2i", 0.0152, 0.5561, 0.1212], ["O", "2i", 0.0564, 0.8474, 0.338], ["O", "2i", 0.0647, 0.2057, 0.976], ["O", "2i", 0.2354, 0.0825, 0.6862], ["O", "2i", 0.3713, 0.708, 0.5643], ["O", "2i", 0.3973, 0.6882, 0.734], ["N", "2i", 0.4569, 0.6986, 0.636]], "relaxed_in": "r²SCAN+rVV10", "starting_structure": "a measured one from the Crystallography Open Database"}, "values": {"r²SCAN_gap_without_the_coupling_eV": 2.49, "r²SCAN_gap_with_the_coupling_eV": 2.49, "valence_top_at": "zone-boundary point k = (0, 0, 0.5)", "conduction_bottom_at": "zone-boundary point k = (0.5, 0, 0)", "valence_spin_splitting_meV": 0, "valence_spin_splitting_coefficient_α_eV_Å": 0, "conduction_spin_splitting_meV": 0, "conduction_spin_splitting_coefficient_α_eV_Å": 0}, "ground_state": {"method": "r²SCAN+rVV10", "program": "dft", "energy_above_hull_meV_per_atom": 431, "magnetic_order": "none"}, "notes_on_the_results": {"notes": ["Without the coupling, neither edge is a threefold level that lies clear of the other bands, so no split-off energy is given.", "The remaining notes are on the crystal's structure and ground state.", "Its volume ends 5% smaller than in the measured structure from which it began. The calculation leaves out thermal and zero-point expansion."]}, "run_times": {"this_property": ["r²SCAN single point, 2 runs (80 atoms): 18 s (18 k-points) and 47 s (75 k-points) on 16 vCPUs (Intel Xeon).", "r²SCAN single point with band energies, 3 runs (80 atoms, 18 k-points): from 26 s (bands at 30 k-points) to 2.0 min (bands at 96 k-points) on 16 vCPUs (Intel Xeon), summing to 3.6 min.", "r²SCAN+SOC single point with band energies (80 atoms, 18 k-points, with a search for the band edges over many further k-points): 85 s on 16 vCPUs (Intel Xeon).", "Together these used 97 vCPU-minutes."]}}